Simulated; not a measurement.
{"formula": "Cs2NaFe(CN)6", "space_group": "P2_1/c", "property": "magnetic ordering temperature, exchange couplings and magnons", "method": {"name": "r²SCAN fit to collinear orders' energies, with a classical Monte Carlo", "program": "The DFT code and UppASD 6.0.2", "known_error": "On insulators in our tests, it came within a quarter of the measured ordering temperature for 8 of 17, and was mostly too high."}, "notes": ["These values belong to the calculated collinear order, which may well not be the real one, and another order would have others.", "The couplings are from the energies of collinear orders, with the relaxed crystal held. 13 runs were made, in cells of up to 64 atoms. The k-meshes have 16 to 36 points.", "The Curie–Weiss temperature is much rougher than an ordering temperature, and can have the wrong sign where couplings compete.", "A coupling's neighbours are the number of such pairs that an atom of its first site has, on average.", "With the same couplings, quantum spins S would have mean-field and Curie–Weiss temperatures (S + 1)/S times as large as these classical ones.", "For Cr, Mn, Fe and Ni, r²SCAN's couplings are about 1.2 to 2.2 times too strong (judging by Alaei et al., arXiv:2504.15764). Classical spins order too low, which partly hides that in the temperature.", "The remaining notes are on the crystal's structure and ground state.", "r²SCAN can choose the wrong magnetic order, or give one to a crystal that really has none."], "caution": "The crystal's structure or ground state is in some doubt; see the notes after the results.", "structure": {"cell": {"a": 7.544, "b": 7.745, "c": 13.24, "beta": 125.59}, "sites": [["Cs", "4e", 0.2643, 0.0481, 0.7499], ["Na", "2a", 0, 0, 0], ["Fe", "2d", 0.5, 0, 0.5], ["C", "4e", 0.2756, 0.014, 0.3259], ["C", "4e", 0.3236, 0.644, 0.0258], ["C", "4e", 0.3764, 0.1969, 0.5249], ["N", "4e", 0.139, 0.0229, 0.2198], ["N", "4e", 0.2174, 0.7325, 0.0419], ["N", "4e", 0.3061, 0.1825, 0.0428]], "relaxed_in": "r²SCAN", "starting_structure": "a measured one from the Crystallography Open Database"}, "values": {"curie_temperature_K": 0.86, "mean_field_temperature_K": 1.1, "curie_weiss_temperature_K": 1.1, "model_keeps_the_order": true, "magnon_bandwidth_meV": 0.84, "spin_wave_stiffness_meV_Å2": 5.4, "exchange_stiffness_pJ_per_m": 0.01, "mean_spins_with_what_they_induce_μB": {"Fe": 1.0}, "chief_couplings": [{"pair": "Fe–Fe", "distance_Å": 7.54, "neighbours": 2, "J_meV": 0.04}, {"pair": "Fe–Fe", "distance_Å": 7.59, "neighbours": 4, "J_meV": 0.02}, {"pair": "Fe–Fe", "distance_Å": 7.67, "neighbours": 4, "J_meV": 0.02}, {"pair": "Fe–Fe", "distance_Å": 7.75, "neighbours": 2, "J_meV": 0.03}]}, "ground_state": {"method": "r²SCAN", "program": "dft", "energy_above_hull_meV_per_atom": 95, "magnetic_order": "ferromagnetic", "kind_of_order_is_decided_in_this_method": false}, "notes_on_the_results": {"notes": ["They are fitted to E = −Σ J e·e over pairs of unit vectors, so a positive J favours parallel spins. There are 4 couplings, out to 7.7 Å, which take in those of longer bonds. The fit misses the energies by 0.00 meV per spin, where those energies span 0.21 meV per spin.", "All of one atom's couplings add up to: Fe +0.28 meV.", "In the model this order is stable against every small turn, so no spiral, canting or other order lies lower.", "The magnons are from linear spin-wave theory without anisotropy. Their stiffness is the geometric mean of three principal values that run from 4.1 to 6.2 meV Å².", "The remaining notes are on the crystal's structure and ground state.", "The magnetic order is undecided, since the lowest states are too close to rank with confidence. The spins lie 7.5 Å or more apart and hardly couple, so they would be paramagnetic at all but the lowest temperatures.", "The gap depends on the order: in r²SCAN and on the same k-points, another state, with opposed spins and no net moment, has a gap that is 0.05 eV wider.", "Without a U, the gap in r²SCAN of a compound with moments on an open d shell can be several times too narrow."]}, "run_times": {"this_property": ["r²SCAN single point, 13 runs (spin-polarised): from 24 s (32 atoms, 36 k-points) to 84 s (64 atoms, 18 k-points) on 16 vCPUs, summing to 9.2 min.", "UppASD, classical Heisenberg Monte Carlo temperature scan with the model's ground state and spin waves (2 spins and 12 couplings per cell, supercells of some thousands of spins): 17 s on 16 vCPUs (Intel Xeon).", "Together these used 2.5 vCPU-hours."]}}